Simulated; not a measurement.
{"formula": "Y3Ag3SbS8", "space_group": "R-3m", "property": "plasma frequency and Fermi velocity", "method": {"name": "r²SCAN", "program": "The DFT code and BoltzTraP2 26.3.1", "known_error": "In our tests on 28 metals, its plasma frequencies missed the measured ones by 13% in the median and were mostly too high, most of all in the magnets Fe and FeSn, at 1.7 and 2.6 times the measured."}, "notes": ["BoltzTraP2 interpolated the bands from 189 irreducible k-points. The sums over the Fermi surface are at 300 K, without spin–orbit coupling. The plasma frequency is Drude's, unscreened. All electrons are taken to have one mean free path λ, which isn't calculated. Correlations that make electrons heavier are left out."], "caution": "Some of these results are doubtful; see the notes after them.", "structure": {"cell": {"a": 7.927, "c": 18.736}, "sites": [["Ag", "9d", 0.5, 0, 0.5], ["Y", "9e", 0.5, 0, 0], ["Sb", "3a", 0, 0, 0], ["S", "6c", 0, 0, 0.2542], ["S", "18h", 0.1596, 0.8404, 0.0782]], "relaxed_in": "r²SCAN", "starting_structure": "a calculated one from the Alexandria database"}, "values": {"plasma_frequency_eV": 1.64, "rms_fermi_velocity_1e5_m_per_s": 3.88, "resistivity_times_mean_free_path_1e-16_ohm_m2": 71.2, "lowest_plasma_frequency_eV": 0.14, "highest_plasma_frequency_eV": 2.01, "resistivity_times_mean_free_path_along_best_axis_1e-16_ohm_m2": 47.6, "resistivity_times_mean_free_path_along_worst_axis_1e-16_ohm_m2": null}, "ground_state": {"method": "r²SCAN", "program": "dft", "energy_above_hull_meV_per_atom": 56, "magnetic_order": "none"}, "notes_on_the_results": {"notes": ["The plasma frequency is 2.01 eV in the ab plane and 0.14 along c, with a root mean square of 1.64. On their own k-mesh, these sums have 0.15 states per eV and atom at the Fermi level.", "The resistivity times λ is 47.6 × 10⁻¹⁶ Ω m² in the ab plane and 9100 along c, with a harmonic mean of 71.2. A product of over 999 isn't given as a value, since it is only rough, and the k-mesh's noise can make it far too low.", "A plasma frequency under 0.2 eV may be mostly the k-mesh's noise.", "The remaining notes are on the crystal's structure and ground state.", "The ground state's Fermi level lies about 0.3 eV below a gap of about 1.8 eV, with 1 hole between them for every 15 atoms."]}, "run_times": {"this_property": ["r²SCAN single point with band energies, 5 runs (15 atoms, 5×5×5 k-mesh): from 8 s (bands at 32 k-points) to 24 s (bands at 320 k-points) on 16 vCPUs (AMD EPYC), summing to 82 s.", "BoltzTraP2, band interpolation and Boltzmann transport, 3 runs (15 atoms, 2 bands): from 2 s (32 irreducible k-points) to 2 s (189 irreducible k-points) on 4 vCPUs (AMD EPYC), summing to 6 s.", "Together these used 22 vCPU-minutes."]}}